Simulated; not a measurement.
{"formula": "Ga2SiSe", "space_group": "I-42d", "property": "point defect", "of": {"defect": "Ni on Ga's site"}, "method": {"name": "HSE06 supercell at one k-point, with the atoms held where r²SCAN left them after a search in PBEsol, and corrected for its size, with a higher spin's energy counted from its closed shell's by a second code", "program": "VASP 6.6.1, with our DFT code for the band gap and the permittivities, our DFT code for the energy of a higher spin against its closed shell, and pydefect 0.10.1 for the correction", "known_error": "Twelve levels of V to Ni in five semiconductors, none an oxide or halide, lay 0.2 eV too near the valence band on average and up to 0.75. None of those checks against measurement had a state whose energy was counted from its closed shell's by a second code, as one is here."}, "notes": ["Charges from +1 to −3 were calculated, in a supercell of 48 atoms whose images lie 10.7 Å apart. There, at one mean-value k-point, away from Γ, VASP relaxed 23 defect structures with PBEsol, and then, with r²SCAN, the best at each charge that the defect held. A relaxation stops, often at its first step in the second functional, once it is predicted to gain under 4 meV more in the first or 8 meV in the second, and that gain is counted. One that runs out of steps may have up to 50 meV left. The size correction (after Kumagai and Oba) uses a static permittivity of 14.1 to 14.6 by axis.", "VASP then ran HSE06 on five of the defect's structures and on the perfect cell, with the atoms held. Those are the states that were stable in r²SCAN or might become so, with any other spin that lay lowest in PBEsol but that neither of the two could hold, and the hybrid hasn't tested any other charge. The valence-band top is the perfect cell's highest level, moved by r²SCAN's step from its k-point to the true top, and the gap of 1.8 eV is HSE06's by our DFT code.", "Only the nearest neighbours are listed, so longer bonds may be left out.", "The remaining notes are on the crystal's structure and ground state.", "The gap in r²SCAN is typically 20 to 30% too narrow, by our tests."], "caution": "Some of these results are doubtful; see the notes after them.", "structure": {"cell": {"a": 5.679, "c": 11.481}, "sites": [["Ga", "8d", 0.2233, 0.25, 0.125], ["Si", "4a", 0, 0, 0], ["Se", "4b", 0, 0, 0.5]], "relaxed_in": "r²SCAN", "starting_structure": "a calculated one from the Alexandria database"}, "values": {"host_band_gap_eV": 1.75, "stable_charges": [0, -1, -2], "transition_levels": [{"charges": "0/-1", "above_valence_band_eV": 0.72, "below_conduction_band_eV": 1.03}, {"charges": "-1/-2", "above_valence_band_eV": 1.63, "below_conduction_band_eV": 0.12}]}, "ground_state": {"method": "r²SCAN", "program": "our DFT code", "energy_above_hull_meV_per_atom": 37, "magnetic_order": "none"}, "notes_on_the_results": {"notes": ["As the Fermi level rises through the gap, the defect's charge goes from 0 to −1, then −2. (0/−1) lies 0.72 eV above the valence-band top and 1.03 eV below the conduction-band bottom. (−1/−2) lies 1.63 eV above the valence-band top and 0.12 eV below the conduction-band bottom. No positive state was found to be stable in the gap (though the crossing (+1/0) lies only 0.23 eV inside the valence band).", "Counting from the valence-band top, the study from r²SCAN's energies, in the same gap, has (+1/0) at 0.09 eV; (0/−1) at 0.78 eV; (−1/−2) at 1.32 eV. Not all of that study's levels are settled.", "At a charge of −1, with two unpaired electrons and 62% of the atoms' spin on one Ni, it has 2 Si at 2.28 Å and 2 Se at 2.39 Å, where Ga had 2 Si at 2.38 Å and 2 Se at 2.56 Å, and lies 0.3 Å off the site. At a charge of −2, with one unpaired electron and 79% of the atoms' spin on one Ni, it has 2 Si at 2.20 Å and 2 Se at 2.36 Å, where Ga had 2 Si at 2.38 Å and 2 Se at 2.56 Å, and lies 0.3 Å off the site. At a charge of 0, with one unpaired electron and 87% of the atoms' spin on one Ni, it has 2 Si at 2.25 Å and 2 Se at 2.36 Å, where Ga had 2 Si at 2.38 Å and 2 Se at 2.56 Å, and lies 0.3 Å off the site.", "Where a closed shell's last filled and first empty orbitals lay close in energy and were at least partly localised, our DFT code relaxed it in r²SCAN both without spin and as a triplet. For the charge of +1, where they lay 0.41 eV apart, the triplet lies 0.27 eV higher than the closed shell once the spread carriers have moved with the band edges (0.08 eV higher before). So the spin at +1 is unsure in r²SCAN. For the charge of −1, where they lay 0.55 eV apart, the triplet was then relaxed in VASP too, and there it lies 0.01 eV higher than the closed shell. So the spin at −1 is unsure in r²SCAN. Our DFT code then ran HSE06 on both spins, each held at its own structure in r²SCAN. The higher spin's energy is VASP's for the closed shell plus our DFT code's difference, and its atoms' spins are our DFT code's, by Hirshfeld's partition. In HSE06 the triplet at +1 is 0.11 eV lower than the closed shell, but the closed shell is kept, since the other's wide orbital gains too much by exchange with itself in so small a cell. That is too near for HSE06 to settle the spin. In HSE06 the triplet at −1 is 0.28 eV lower than the closed shell, and takes its place. No state with opposed spins and no net moment was sought.", "Where Ni has a partly filled d or f shell, its levels are less sure, since its structures and spins come from semilocal functionals, and a hybrid too can misplace such a shell. That near the conduction-band bottom, and at so high a charge, (−1/−2) may not lie in the gap at all, given the error of the correction for the cell's size."]}, "run_times": {"this_property": ["Our DFT code, r²SCAN single point (8 atoms, 75 k-points): 6 s on 4 vCPUs (AMD EPYC).", "Our DFT code, HSE06 single point with band energies (8 atoms, 75 k-points, bands at 2 k-points): 37 s on 16 vCPUs (AMD EPYC).", "Our DFT code, r²SCAN single point with band energies (8 atoms, 5×5×5 k-mesh, bands at 4 k-points): 9 s on 4 vCPUs (AMD EPYC).", "Our DFT code, r²SCAN DFPT Γ-point phonons, permittivity and Born charges with their ground state (8 atoms, 147 k-points, further k-points of its own for the field's response): 42 s on 16 vCPUs (AMD EPYC).", "pydefect, finite-size charge corrections, 35 runs: 2 to 3 s each on 4 vCPUs (AMD EPYC), summing to 76 s.", "Our DFT code, r²SCAN relaxation of a supercell's atoms, to compare its spins, 4 runs (48 atoms, 1 k-point): from 56 s (3 steps) to 3.6 min (spin-polarised, 5 steps) on 4 vCPUs (Intel Xeon), summing to 8.6 min.", "Our DFT code, HSE06 single point of a supercell, to compare its spins, 4 runs (48 atoms, 1 k-point): from 1.8 min to 9.5 min (spin-polarised) on 4 vCPUs (Intel Xeon), summing to 24 min.", "Its runs, timed or not, include those on the perfect crystal, and the semilocal search for the defect's structures."]}}